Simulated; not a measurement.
{"formula": "Ba2CaCr2F14", "space_group": "P2/c", "property": "magnetic ground state among collinear orders", "method": {"name": "r²SCAN+U (U = 1 eV on Cr)", "program": "dft", "known_error": "On oxides and halides with a U in our tests, it told rightly whether a magnet has a net moment or is an antiferromagnet in 158 of 184, missed measured ordered moments by 0.3 μB on average, and gave an order to 10 of 11 that really have none. Its competing phases and elements may have used any of our builds. Put on one zero, their energies agreed within 0.13 meV per atom in nine of ten, but about one magnetic run in fifty ended in another state."}, "notes": ["The moments are spins alone, and a site's is that within a sphere whose radius is about 0.4 of its atom's shortest bond.", "A label such as F2 counts that element's sites, in the structure's order.", "In our tests on five chlorides and bromides, the gap in r²SCAN with a U was up to 1.5 eV too narrow. We have tested no fluoride, whose gap may be several eV too narrow."], "caution": "Some of these results are doubtful; see the notes after them.", "values": {"magnetic_order": "ferromagnetic", "kind_of_order_is_decided_in_this_method": false, "net_moment_μB_per_formula_unit": 4.0, "magnetisation_T": 0.16, "site_moments_μB": {"Cr": 1.58, "F2": 0.03}, "list_of_orders": [{"order": "spins opposed in none of the Cr–Cr pairs at 5.12 Å, none at 5.29 Å, all at 5.64 Å and none at 5.69 Å", "energy_meV_per_magnetic_atom": -0.1}, {"order": "spins opposed in none of the Cr–Cr pairs at 5.12 Å, none at 5.29 Å, all at 5.64 Å and all at 5.69 Å", "energy_meV_per_magnetic_atom": -0.1}, {"order": "spins opposed in none of the Cr–Cr pairs at 5.12 Å, none at 5.29 Å, none at 5.64 Å and all at 5.69 Å", "energy_meV_per_magnetic_atom": 0.0}, {"order": "spins opposed in none of the Cr–Cr pairs at 5.12 Å, all at 5.29 Å, all at 5.64 Å and none at 5.69 Å", "energy_meV_per_magnetic_atom": 0.0}, {"order": "parallel spins", "energy_meV_per_magnetic_atom": 0}, {"order": "spins opposed in all of the Cr–Cr pairs at 5.12 Å, none at 5.29 Å, all at 5.64 Å and none at 5.69 Å", "energy_meV_per_magnetic_atom": 0.3}]}, "structure": {"cell": {"a": 5.642, "b": 5.12, "c": 20.514, "beta": 105.79}, "sites": [["Ba", "4g", 0.1865, 0.2366, 0.4282], ["Ca", "2e", 0, 0.7684, 0.25], ["Cr", "4g", 0.3557, 0.1959, 0.616], ["F", "4g", 0.0677, 0.3052, 0.555], ["F", "4g", 0.1661, 0.0484, 0.6685], ["F", "4g", 0.1049, 0.4667, 0.3234], ["F", "4g", 0.3842, 0.4866, 0.6606], ["F", "4g", 0.3061, 0.1042, 0.0629], ["F", "4g", 0.3644, 0.0518, 0.8315], ["F", "4g", 0.5307, 0.3171, 0.556]], "relaxed_in": "r²SCAN+U (U = 1 eV on Cr)", "starting_structure": "a calculated one from the Materials Project"}, "ground_state": {"method": "r²SCAN+U", "program": "dft", "energy_above_hull_meV_per_atom": 83}, "notes_on_the_results": {"notes": ["By their coarse meshes of k-points, the list's energies can be several meV off.", "The lowest orders that were compared lie within 1 meV per magnetic atom of each other, so in this method the crystal would order only below about 10 K, if at all, unless other pairs of spins couple more strongly.", "The crystal's relaxation moved far from the starting structure.", "The magnetic order is undecided, since the lowest states are too close to rank with confidence. One of them has opposed spins and no net moment, and the values are for another.", "This is the lowest state found from 23 collinear starts. The list's distances and energies, per Cr, are from rougher runs with fewer k-points, on the structure relaxed from parallel spins. The differences below zero are too small for those runs to tell, and the lowest had no final run. In the rougher runs, an opposed order at +0.4 meV per Cr has a gap in r²SCAN+U that is 0.08 eV wider than parallel spins'. The list leaves out further states, from 0.0 up.", "The electrons with a U may settle in several states, and this is the lowest that a search found in this cell."]}}